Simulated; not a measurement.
{"formula": "CdGa2SeS3", "space_group": "P1", "property": "effective masses", "method": {"name": "r²SCAN without spin–orbit coupling or phonons, as the bare bands' conductivity masses, averaged over each edge's carriers at 300 K", "program": "The DFT code and BoltzTraP2 26.3.1", "known_error": "In our tests against HSE06 with spin–orbit coupling, r²SCAN's mean masses were 8% off for the electrons of 12 semiconductors and 13% off for the holes of nine, which were mostly too light."}, "notes": ["A carrier's mass is the harmonic mean over directions.", "The distance to the next band is the least at one k-point, among the states within 0.1 eV of the edge.", "The remaining notes are on the crystal's structure and ground state.", "The gap in r²SCAN is typically 20 to 30% too narrow, by our tests."], "structure": {"cell": {"a": 5.618, "b": 5.691, "c": 6.484, "alpha": 114.97, "beta": 115.03, "gamma": 90.74}, "sites": [["Cd", "1a", 0, 0, 0], ["Ga", "1a", 0.2384, 0.7434, 0.4906], ["Ga", "1a", 0.4916, 0.5056, 0.9968], ["Se", "1a", 0.5932, 0.1367, 0.7113], ["S", "1a", 0.1325, 0.6037, 0.7305], ["S", "1a", 0.3908, 0.4102, 0.2638], ["S", "1a", 0.8625, 0.8572, 0.2643]], "relaxed_in": "r²SCAN", "starting_structure": "a calculated one from the Open Quantum Materials Database"}, "values": {"electron_mass_mₑ": 0.23, "electron_masses_by_direction_mₑ": {"at 21° from [1−10]": 0.21, "at 21° from [01−1]": 0.22, "at 12° from the normal to the ab plane": 0.27}, "electron_density_of_states_mass_mₑ": 0.22, "effective_density_of_conduction_states_at_300_K_per_cm3": 2.7e+18, "conduction_bottom_at": "Γ", "distance_to_the_next_conduction_band_eV": 1.23, "hole_mass_mₑ": 1.1, "hole_masses_by_direction_mₑ": {"at 19° from c": 0.5, "at 15° from b": 1.7, "at 19° from the normal to the bc plane": 5.5}, "hole_density_of_states_mass_mₑ": 2.8, "effective_density_of_valence_states_at_300_K_per_cm3": 1.2e+20, "valence_top_at": "Γ", "distance_to_the_next_valence_band_eV": 0.01}, "ground_state": {"method": "r²SCAN", "program": "dft", "energy_above_hull_meV_per_atom": 3, "magnetic_order": "none"}, "run_times": {"this_property": ["r²SCAN single point with band energies, 5 runs (7 atoms, 4×4×4 k-mesh): from 14 s (bands at 272 k-points) to 24 s (bands at 320 k-points) on 16 vCPUs (Intel Xeon), summing to 95 s.", "r²SCAN single point with band energies (7 atoms, 4×4×4 k-mesh, bands at 1 k-point): 16 s on 4 vCPUs (Intel Xeon).", "BoltzTraP2, band interpolation and Boltzmann transport (7 atoms, 4 bands, 742 irreducible k-points): 13 s on 4 vCPUs (AMD EPYC).", "Together these used 27 vCPU-minutes."]}}